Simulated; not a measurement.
{"formula": "NbRuPtZn", "space_group": "I-4m2", "property": "optical response and colour of a metal", "method": {"name": "r²SCAN", "program": "dft", "known_error": "In our tests on 21 metals, its reflectance near 633 nm missed the measured one by 4 percentage points in the median, but by 19 to 28 in copper, TiN and AuAl₂, and in an earlier test by 38 in VN."}, "notes": ["The spectrum is that of independent particles, without local fields or spin–orbit coupling. The free electrons' damping isn't calculated, but taken as 0.1 eV. The transitions between bands are smeared by 0.1 eV, and their lifetimes, which would smooth peaks and dips, are left out.", "A reflectance is a flat surface's at normal incidence, and the colour is that of its mirror reflection in daylight. They and ε are means over polarisations. The film is free-standing and has that mean ε, and the sunlight is AM1.5G. The sphere is far smaller than the wavelength, and a value for a range is a mean over photon energy. The dip is the lowest clear local minimum from 390 to 750 nm, and its place is only rough.", "The lowest plasmon is taken as the first energy at which ε₁ rises through zero with an ε₂ under 2, or under 5 if that zero is sharp. The strongest peak of energy loss can lie far higher. Over 8 eV ε₁ often grazes zero, so the plasmon can be many eV wide, and another zero could have counted. Its energy hasn't been tested against measurement."], "values": {"unscreened_plasma_energy_of_free_electrons_eV": 5.05, "least_unscreened_plasma_energy_over_polarisations_eV": 3.05, "polarisation_of_plasmon_and_onset": "along c", "lowest_plasmon_eV": 14.06, "interband_onset_eV": null, "reflectance_percent": {"450 nm": 56, "550 nm": 56, "633 nm": 56, "650 nm": 57}, "permittivity_at_633_nm": {"ε1": 11, "ε2": 30}, "dip_in_reflectance": {"wavelength_nm": 600, "reflectance_percent": 55}, "interband_ε2": {"0.5 eV": 17, "0.75 eV": 16, "1 eV": 19, "1.25 eV": 20, "1.5 eV": 26, "2 eV": 29, "3 eV": 27, "5 eV": 9.2}, "colour_CIELAB": {"L*": 79, "a*": 0, "b*": -1, "C*": 1}, "sunlight_absorbed_by_an_opaque_piece_percent": 42, "daylight_through_a_10_nm_film_percent": 14, "width_of_hyperbolic_range_eV": 0.55, "absorption_of_a_small_sphere_in_water_um2_per_um3": {"400 to 700 nm": 8.7, "700 to 1350 nm": 3.4}, "mean_interband_ε2_from_800_to_2500_nm": 19}, "structure": {"cell": {"a": 4.075, "c": 7.193}, "sites": [["Nb", "2a", 0, 0, 0], ["Ru", "2c", 0, 0.5, 0.25], ["Pt", "2d", 0, 0.5, 0.75], ["Zn", "2b", 0, 0, 0.5]], "relaxed_in": "r²SCAN", "starting_structure": "a calculated one from the Alexandria database"}, "ground_state": {"method": "r²SCAN", "program": "dft", "energy_above_hull_meV_per_atom": 12, "magnetic_order": "none"}, "notes_on_the_results": {"notes": ["The free electrons' plasma energy is 5.05 eV (3.0 across c and 7.6 along c). The plasmon is given for light polarised along c, where the crystal conducts best. That polarisation's ε₁ first rises through zero at 1.54 eV, but with an ε₂ of 19 that is too damped to count as a plasmon. The lowest zero that is sharp, or has little loss, is the plasmon at 14.06 eV.", "Up to 8 eV, the mean ε₂ of the transitions between bands has a local peak of 31 at 1.8 eV. For light polarised along c, the ε₂ of the transitions between bands is already over 1 at 0.3 eV, the lowest energy that is looked at, so no onset is given. A clear window, in which it stays under 1 just above the plasmon, is looked for only where the plasmon lies under 5 eV.", "At 633 nm, depending on the polarisation, it reflects 59% across c and 50% along c, a contrast of 8 points by the unrounded values.", "The absorption of a small sphere of it in water has no strong, clear peak between 0.5 and 5 eV, but rises to 57 μm² per μm³ by 5 eV. The sphere's plasmon needs ε₁ near −3.5 and a small ε₂.", "From 0.69 eV to 1.24 eV the crystal is hyperbolic: ε₁ is negative for one polarisation and positive for another, and in both larger in size than ε₂. The loss matters least at 0.85 eV, where ε is 26 + 18i across c and −57 + 25i along c. Its lower end is set by the positive ε₁, and just beyond it ε is 16 + 16i across c. Its upper end is set by the negative ε₁, and just beyond it ε is −16 + 17i along c."]}, "run_times": {"this_property": ["r²SCAN single point with independent-particle optics (4 atoms, 972 k-points, 486-point k-mesh for the optics, 64 bands, k·p interpolation between the k-points): 36 s on 4 vCPUs (AMD EPYC)."]}}